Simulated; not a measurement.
{"formula": "Ba2YAlS5", "space_group": "Cmc2_1", "property": "electric field gradients and quadrupole couplings", "method": {"name": "r²SCAN+rVV10", "program": "dft", "known_error": "In our tests on 74 crystals, 83 quadrupole couplings of various elements lay typically 10% from the measured ones, and within 25% four times in five, though small ones can be far off."}, "notes": ["The gradients are for atoms at rest. Vzz is the tensor's principal value of largest size. A coupling is the size of eQVzz/h, for the isotope's tabulated quadrupole moment Q (Stone, IAEA, INDC(NDS)-0833, 2021). A site's number counts its element's sites in the structure's order.", "The remaining notes are on the crystal's structure and ground state.", "The gap in r²SCAN+rVV10 is typically 20 to 30% too narrow, by our tests."], "values": {"sites": {"Ba1": {"Vzz_1e21_V_per_m2": -8.52, "asymmetry": 0.26, "isotope": "137Ba", "quadrupole_coupling_size_MHz": 48.6, "highest_NQR_line_MHz": 24.6}, "Ba2": {"Vzz_1e21_V_per_m2": 4.6, "asymmetry": 0.61, "isotope": "137Ba", "quadrupole_coupling_size_MHz": 26.3, "highest_NQR_line_MHz": 13.9}, "Y": {"Vzz_1e21_V_per_m2": 2.03, "asymmetry": 0.06}, "Al": {"Vzz_1e21_V_per_m2": -1.82, "asymmetry": 0.52, "Vzz_axis": "towards a neighbouring S", "isotope": "27Al", "quadrupole_coupling_size_MHz": 6.44, "highest_NQR_line_MHz": 1.84}, "S1": {"Vzz_1e21_V_per_m2": 8.65, "asymmetry": 0.26, "isotope": "33S", "quadrupole_coupling_size_MHz": 14.5, "highest_NQR_line_MHz": 7.34}, "S2": {"Vzz_1e21_V_per_m2": -0.86, "asymmetry": 0.78, "isotope": "33S", "quadrupole_coupling_size_MHz": 1.43, "highest_NQR_line_MHz": 0.788}, "S3": {"Vzz_1e21_V_per_m2": 4.12, "asymmetry": 0.14, "isotope": "33S", "quadrupole_coupling_size_MHz": 6.91, "highest_NQR_line_MHz": 3.47}, "S4": {"Vzz_1e21_V_per_m2": 1.5, "asymmetry": 0.1, "isotope": "33S", "quadrupole_coupling_size_MHz": 2.51, "highest_NQR_line_MHz": 1.26}, "S5": {"Vzz_1e21_V_per_m2": 5.82, "asymmetry": 0.19, "isotope": "33S", "quadrupole_coupling_size_MHz": 9.77, "highest_NQR_line_MHz": 4.91}}}, "structure": {"cell": {"a": 4.031, "b": 17.928, "c": 12.94}, "sites": [["Ba", "4a", 0, 0.1174, 0], ["Ba", "4a", 0, 0.1299, 0.3568], ["Y", "4a", 0, 0.2037, 0.6562], ["Al", "4a", 0, 0.4431, 0.258], ["S", "4a", 0, 0.042, 0.6654], ["S", "4a", 0, 0.2963, 0.0182], ["S", "4a", 0, 0.3196, 0.3042], ["S", "4a", 0, 0.349, 0.6761], ["S", "4a", 0, 0.498, 0.9069]], "relaxed_in": "r²SCAN+rVV10", "starting_structure": "a calculated one from the Alexandria database"}, "ground_state": {"method": "r²SCAN+rVV10", "program": "dft", "energy_above_hull_meV_per_atom": 24, "magnetic_order": "none"}, "notes_on_the_results": {"notes": ["By Löwdin's projections, Al's p orbital along the axis of Vzz holds 0.56 electrons, and the two across it 0.54 each on average. These counts move charge from anions to cations, so they compare only between sites with like neighbours, and to about 0.03 electron. In our tests an imbalance of under 0.2 electron followed the gradient poorly."]}, "run_times": {"this_property": ["r²SCAN+rVV10 single point with electric field gradients (18 atoms, 120 k-points): 13 s on 16 vCPUs (AMD EPYC).", "r²SCAN+rVV10 single point (18 atoms, 120 k-points): 17 s on 16 vCPUs (AMD EPYC).", "Together these used 8.0 vCPU-minutes."]}}